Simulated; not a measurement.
{"formula": "TiMnGa4", "space_group": "P4/mmm", "property": "orbital make-up of the electronic states", "method": {"name": "r²SCAN, with Löwdin's projections of the states", "program": "our DFT code", "known_error": "In our tests on 61 crystals, our DFT code and VASP agreed within 0.05 eV on a centre and 1 point on a share nine times in ten, but another choice of orbitals often changes a share by 10 to 60% of itself, and typically moves a centre by 0.1 eV, or by 0.3 for an early metal's d and 0.7 for a metal's p."}, "notes": ["Our DFT code projects the states on free atoms' orbitals, made orthogonal by Löwdin's method, and our own script averages over energy, so counts and shares are approximate.", "A shell's centre is the mean energy of the middle 80% of its filled states, over all its element's atoms, and its marks are the means around their 10% and 90% points. Its count includes its share of the bonds, so a formally empty shell has one too.", "Energies are from the Fermi level, and states are counted down to −12 eV, or −17 for Ti 3d, Ga 4s and Ga 4p. A shell may have gaps between its marks, so its centre is a mean and needn't be a level. Weight in a distant band can pull a mark far out, and the centre too.", "Densities of states are of both spins, and are converged to about 5%, except beside narrow peaks and in dips. Those at the Fermi level are averaged over about 0.1 eV, so beside a steep edge they take in its tail.", "The rest of the states lies in shells that aren't named, such as most elements' outer s, or in no orbital, as between the atoms. Most metals' empty p shells aren't projected on, so their neighbours' counts and shares take in part of that weight.", "The remaining notes are on the crystal's structure and ground state.", "r²SCAN can give a metal moments that are too large, or that the real one lacks, and can choose the wrong order."], "structure": {"cell": {"a": 4.398, "c": 5.368}, "sites": [["Ti", "1a", 0, 0, 0], ["Mn", "1b", 0, 0, 0.5], ["Ga", "4i", 0, 0.5, 0.2615]], "relaxed_in": "r²SCAN", "starting_structure": "a calculated one from the Alexandria database"}, "values": {"filled_shells": {"Ti 3d": {"electrons_per_atom": 3.0, "centre_eV": -2.19, "lower_mark_eV": -5.4, "upper_mark_eV": -0.7}, "Mn 3d": {"electrons_per_atom": 5.9, "centre_eV": -2.18, "lower_mark_eV": -4.0, "upper_mark_eV": -0.9}, "Ga 4s": {"electrons_per_atom": 1.1, "centre_eV": -6.79, "lower_mark_eV": -9.5, "upper_mark_eV": -3.5}, "Ga 4p": {"electrons_per_atom": 2.1, "centre_eV": -3.48, "lower_mark_eV": -7.9, "upper_mark_eV": -1.2}}, "states_at_the_fermi_level_per_eV_per_atom": 0.13, "mean_states_per_eV_per_atom_in_ranges_from_the_fermi_level": {"−1.5 to 0 eV": 0.48, "−0.3 to 0 eV": 0.061, "0 to 0.3 eV": 0.52, "0 to 1.5 eV": 0.65}, "shares_at_the_fermi_level_percent": {"Ti 3d": 40, "Ga 4p": 30, "Mn 3d": 24, "Ga 4s": 3, "the rest": 3}, "states_at_the_fermi_level_per_eV_per_atom_of_its_element": {"Ti 3d": 0.31, "Mn 3d": 0.19, "Ga 4s": 0.005, "Ga 4p": 0.059}}, "ground_state": {"method": "r²SCAN", "program": "our DFT code", "energy_above_hull_meV_per_atom": 125, "magnetic_order": "antiferromagnetic"}, "notes_on_the_results": {"notes": ["Within 1.5 eV of the Fermi level the density of states, per eV and atom and averaged over about 0.1 eV, is highest (1.30) at +0.40 eV. It stays above half of that from +0.18 to +0.72 eV. Within 1.5 eV of the Fermi level it is lowest (0.055) at −0.15 eV."]}, "run_times": {"this_property": ["Our DFT code, r²SCAN single point with density of states (12 atoms, 7×7×7 k-mesh, 12×12×12 k-mesh for the density of states, spin-polarised): 33 s on 16 vCPUs (AMD EPYC)."]}}